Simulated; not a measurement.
{"series": "Core levels after adsorption of the hydrides of group 16 on bare monoclinic ZrO₂(-111)", "what_changes": "the element", "about": "These values are gathered from the members' own records, and the series may have further members that aren't given here. A pair of members is compared in the methods that have both. The methods disagree on it if two put it in opposite orders, each by more than any stated margin, and it's otherwise too close to tell if one is within that margin. Signs are counted likewise. A percentage is null where the mean size is within the margin. Agreement between methods doesn't show that they're right.", "quantities": [{"quantity": "shift of the named atom's line from the free molecule's, in eV", "methods_and_checks": ["Plane-wave PAW DFT in VASP 6.6.1, as the difference of total energies with and without a core hole, corrected on a surface for the hole's periodic images. Each functional takes the same structure, which r²SCAN+rVV10 in our DFT code relaxed, mostly from a learned potential's proposal. Each element's binding energies are tied to one measured line, so the functionals' agreement on their size shows little, and it's their changes between members that test them. The runs have a frozen core, and on our test molecules r²SCAN's 2p shifts of Al, Si, P and S were on average 6 to 7% larger than all-electron PySCF's, by up to 0.6 eV, and some metals' were off by as large a share or more. A small shift whose initial- and final-state parts nearly cancel can be off by a larger one. A member with unlike atoms of an element gives the sort that its note names. Unless the quantity names an element, that atom can be of another element from one member to the next, as the one that binds comes first. Outside metals each face has its own zero, its vacuum level, so a change of binding energy between faces includes that of their potentials, and spectra wouldn't show it as it stands. Members can differ in their site and coverage, and their own records have the known errors."], "members": [{"member": "H2O", "note": "1s of O in H2O, bonded to 2 H, and to Zr of the surface; counted from free H2O's O bonded to 2 H; its sort is unchecked against measurements", "r²SCAN": -1.7, "HSE06": -1.69, "PBEsol": -1.74}, {"member": "H2S", "note": "2p3/2 of S in H2S, bonded to 2 H, and to Zr of the surface; counted from free H2S's S bonded to 2 H; its sort is unchecked against measurements", "r²SCAN": -1.44, "HSE06": -1.37, "PBEsol": -1.48}], "agreement": {"margin": 0.1, "all methods": {"on_each_member's_sign": {"agree": 2, "disagree": 0}, "on_each_pair's_order": {"agree": 1, "disagree": 0}}, "HSE06 against r²SCAN": {"on_each_member's_sign": {"agree": 2, "disagree": 0}, "on_each_pair's_order": {"agree": 1, "disagree": 0}, "mean_difference": 0.04, "mean_absolute_difference_as_percent_of_the_mean_size": 2.5, "mean_absolute_difference_in_changes_between_members_as_percent_of_their_mean_size": 23.1}, "PBEsol against r²SCAN": {"on_each_member's_sign": {"agree": 2, "disagree": 0}, "on_each_pair's_order": {"agree": 1, "disagree": 0}, "mean_difference": -0.04, "mean_absolute_difference_as_percent_of_the_mean_size": 2.5, "mean_absolute_difference_in_changes_between_members_as_percent_of_their_mean_size": 0.0}}}, {"quantity": "shift from the substrate's own line, of a surface atom that the species has changed, in eV", "methods_and_checks": ["Plane-wave PAW DFT in VASP 6.6.1, as the difference of total energies with and without a core hole, corrected on a surface for the hole's periodic images. Each functional takes the same structure, which r²SCAN+rVV10 in our DFT code relaxed, mostly from a learned potential's proposal. Each element's binding energies are tied to one measured line, so the functionals' agreement on their size shows little, and it's their changes between members that test them. The runs have a frozen core, and on our test molecules r²SCAN's 2p shifts of Al, Si, P and S were on average 6 to 7% larger than all-electron PySCF's, by up to 0.6 eV, and some metals' were off by as large a share or more. A small shift whose initial- and final-state parts nearly cancel can be off by a larger one. A member with unlike atoms of an element gives the sort that its note names. Unless the quantity names an element, that atom can be of another element from one member to the next, as the one that binds comes first. Outside metals each face has its own zero, its vacuum level, so a change of binding energy between faces includes that of their potentials, and spectra wouldn't show it as it stands. Members can differ in their site and coverage, and their own records have the known errors."], "members": [{"member": "H2O", "note": "3d5/2 of surface Zr bonded to 6 O, and to O of the species; its sort is unchecked against measurements", "r²SCAN": 0.08, "HSE06": 0.09, "PBEsol": 0.07}, {"member": "H2S", "note": "3d5/2 of surface Zr bonded to 6 O, and to S of the species; its sort is unchecked against measurements", "r²SCAN": 0.15, "HSE06": 0.17, "PBEsol": 0.13}], "agreement": {"margin": 0.1, "all methods": {"on_each_member's_sign": {"agree": 1, "disagree": 0, "too_close_to_tell": 1}, "on_each_pair's_order": {"agree": 0, "disagree": 0, "too_close_to_tell": 1}}, "HSE06 against r²SCAN": {"on_each_member's_sign": {"agree": 1, "disagree": 0, "too_close_to_tell": 1}, "on_each_pair's_order": {"agree": 0, "disagree": 0, "too_close_to_tell": 1}, "mean_difference": 0.015, "mean_absolute_difference_as_percent_of_the_mean_size": 13.0, "mean_absolute_difference_in_changes_between_members_as_percent_of_their_mean_size": null}, "PBEsol against r²SCAN": {"on_each_member's_sign": {"agree": 1, "disagree": 0, "too_close_to_tell": 1}, "on_each_pair's_order": {"agree": 0, "disagree": 0, "too_close_to_tell": 1}, "mean_difference": -0.015, "mean_absolute_difference_as_percent_of_the_mean_size": 13.0, "mean_absolute_difference_in_changes_between_members_as_percent_of_their_mean_size": null}}}]}